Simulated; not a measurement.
{"formula": "Ge4TeSe3", "space_group": "Pmn2_1", "property": "Raman spectrum", "method": {"name": "harmonic modes at Γ, from force constants by displacements in r²SCAN+rVV10, and Born charges and Raman tensors by perturbation theory in r²SCAN, with Placzek's formula for a powder's areas at 532 nm and 300 K, off resonance", "program": "The DFT code, with our own scripts for the modes, their symmetries and their areas", "known_error": "In our tests on 40 insulators, half of 110 measured Raman lines were met within 1.4%, and nine in ten within 7%; none of those crystals had an imaginary mode at Γ."}, "notes": ["Strongest means of largest area. Widths aren't calculated, and a narrow line may stand taller.", "A mode whose frequency is imaginary or zero has no Raman strength.", "Only a few kinds of bond are examined in naming a mode's motion, so it may also stretch others.", "A negative frequency is an imaginary one.", "Stability away from Γ wasn't calculated.", "The values leave out spin–orbit coupling.", "The remaining notes are on the crystal's structure and ground state.", "Without spin–orbit coupling, a narrow gap in r²SCAN+rVV10 of a compound of Sb, Te, Hg or Tl can be too wide as well as too narrow."], "caution": "Some of these results are doubtful; see the notes after them.", "structure": {"cell": {"a": 11.43, "b": 5.817, "c": 5.823}, "sites": [["Ge", "2a", 0, 0.2087, 0], ["Ge", "2a", 0, 0.7597, 0.4687], ["Ge", "4b", 0.2452, 0.712, 0.9689], ["Te", "2a", 0, 0.2449, 0.5223], ["Se", "2a", 0, 0.7632, 0.0276], ["Se", "4b", 0.2495, 0.2698, 0.0242]], "relaxed_in": "r²SCAN+rVV10", "starting_structure": "a calculated one from the Alexandria database"}, "values": {"lines_allowed_by_symmetry": 45, "strongest_line_cm-1": null, "strongest_line_percent_of_area": null, "strongest_line_efficiency_1e-9_per_cm_per_sr": null, "total_efficiency_1e-9_per_cm_per_sr": null, "lines": [{"frequency_cm-1": -59, "symmetry": "B1", "area_percent_of_strongest": null, "kinetic_energy_and_motion": "Ge 71%, Se 28%; stretches Ge–Se"}, {"frequency_cm-1": -47, "symmetry": "A2", "area_percent_of_strongest": null, "kinetic_energy_and_motion": "Ge 85%, Se 15%; stretches Ge–Se"}, {"frequency_cm-1": 47, "symmetry": "A1", "area_percent_of_strongest": null, "kinetic_energy_and_motion": "Te 43%, Ge 41%, Se 16%"}, {"frequency_cm-1": 48, "symmetry": "B2", "area_percent_of_strongest": null, "kinetic_energy_and_motion": "Ge 41%, Te 41%, Se 18%"}, {"frequency_cm-1": 49, "symmetry": "B1", "area_percent_of_strongest": null, "kinetic_energy_and_motion": "Se 51%, Ge 47%"}, {"frequency_cm-1": 49, "symmetry": "A2", "area_percent_of_strongest": null, "kinetic_energy_and_motion": "Se 48%, Ge 48%"}, {"frequency_cm-1": 62, "symmetry": "A2", "area_percent_of_strongest": null, "kinetic_energy_and_motion": "Ge 46%, Te 35%, Se 19%"}, {"frequency_cm-1": 64, "symmetry": "A1", "area_percent_of_strongest": null, "kinetic_energy_and_motion": "Ge 53%, Se 39%"}, {"frequency_cm-1": 66, "symmetry": "B2", "area_percent_of_strongest": null, "kinetic_energy_and_motion": "Ge 48%, Te 27%, Se 26%"}, {"frequency_cm-1": 69, "symmetry": "A1", "area_percent_of_strongest": null, "kinetic_energy_and_motion": "Ge 50%, Se 28%, Te 23%"}, {"frequency_cm-1": 73, "symmetry": "A2", "area_percent_of_strongest": null, "kinetic_energy_and_motion": "Se 81%, Ge 19%"}, {"frequency_cm-1": 75, "symmetry": "B2", "area_percent_of_strongest": null, "kinetic_energy_and_motion": "Ge 48%, Se 39%"}, {"frequency_cm-1": 80, "symmetry": "B2", "area_percent_of_strongest": null, "kinetic_energy_and_motion": "Ge 50%, Se 34%, Te 17%"}, {"frequency_cm-1": 81, "symmetry": "B1", "area_percent_of_strongest": null, "kinetic_energy_and_motion": "Se 36%, Ge 33%, Te 31%"}, {"frequency_cm-1": 82, "symmetry": "A2", "area_percent_of_strongest": null, "kinetic_energy_and_motion": "Ge 53%, Se 45%"}, {"frequency_cm-1": 86, "symmetry": "A2", "area_percent_of_strongest": null, "kinetic_energy_and_motion": "Se 51%, Ge 47%; stretches Ge–Se"}, {"frequency_cm-1": 87, "symmetry": "A1", "area_percent_of_strongest": null, "kinetic_energy_and_motion": "Ge 49%, Se 32%, Te 19%"}, {"frequency_cm-1": 87, "symmetry": "B1", "area_percent_of_strongest": null, "kinetic_energy_and_motion": "Ge 94%; stretches Ge–Se"}, {"frequency_cm-1": 92, "symmetry": "A1", "area_percent_of_strongest": null, "kinetic_energy_and_motion": "Ge 56%, Se 36%"}, {"frequency_cm-1": 93, "symmetry": "B1", "area_percent_of_strongest": null, "kinetic_energy_and_motion": "Ge 53%, Se 43%"}, {"frequency_cm-1": 98, "symmetry": "A2", "area_percent_of_strongest": null, "kinetic_energy_and_motion": "Ge 72%, Te 27%"}, {"frequency_cm-1": 99, "symmetry": "B2", "area_percent_of_strongest": null, "kinetic_energy_and_motion": "Se 46%, Ge 43%"}, {"frequency_cm-1": 100, "symmetry": "B1", "area_percent_of_strongest": null, "kinetic_energy_and_motion": "Se 54%, Ge 45%"}, {"frequency_cm-1": 104, "symmetry": "B2", "area_percent_of_strongest": null, "kinetic_energy_and_motion": "Ge 49%, Se 45%"}, {"frequency_cm-1": 105, "symmetry": "A1", "area_percent_of_strongest": null, "kinetic_energy_and_motion": "Ge 53%, Te 37%"}, {"frequency_cm-1": 107, "symmetry": "B2", "area_percent_of_strongest": null, "kinetic_energy_and_motion": "Ge 55%, Te 28%, Se 17%"}, {"frequency_cm-1": 113, "symmetry": "A1", "area_percent_of_strongest": null, "kinetic_energy_and_motion": "Ge 67%, Se 17%, Te 16%"}, {"frequency_cm-1": 122, "symmetry": "A1", "area_percent_of_strongest": null, "kinetic_energy_and_motion": "Se 78%, Ge 20%; stretches Ge–Se"}, {"frequency_cm-1": 124, "symmetry": "A1", "area_percent_of_strongest": null, "kinetic_energy_and_motion": "Se 61%, Ge 38%; stretches Ge–Se"}, {"frequency_cm-1": 125, "symmetry": "B1", "area_percent_of_strongest": null, "kinetic_energy_and_motion": "Se 53%, Te 40%"}, {"frequency_cm-1": 127, "symmetry": "B2", "area_percent_of_strongest": null, "kinetic_energy_and_motion": "Ge 50%, Se 25%, Te 24%"}, {"frequency_cm-1": 128, "symmetry": "A1", "area_percent_of_strongest": null, "kinetic_energy_and_motion": "Ge 64%, Se 24%"}, {"frequency_cm-1": 131, "symmetry": "A2", "area_percent_of_strongest": null, "kinetic_energy_and_motion": "Se 48%, Te 30%, Ge 22%"}, {"frequency_cm-1": 133, "symmetry": "A2", "area_percent_of_strongest": null, "kinetic_energy_and_motion": "Se 50%, Ge 49%; stretches Ge–Se"}, {"frequency_cm-1": 141, "symmetry": "B2", "area_percent_of_strongest": null, "kinetic_energy_and_motion": "Ge 54%, Se 35%"}, {"frequency_cm-1": 144, "symmetry": "A1", "area_percent_of_strongest": null, "kinetic_energy_and_motion": "Ge 53%, Se 37%"}, {"frequency_cm-1": 152, "symmetry": "B2", "area_percent_of_strongest": null, "kinetic_energy_and_motion": "Se 50%, Ge 50%; stretches Ge–Se"}, {"frequency_cm-1": 154, "symmetry": "A1", "area_percent_of_strongest": null, "kinetic_energy_and_motion": "Ge 54%, Se 45%; stretches Ge–Se"}, {"frequency_cm-1": 157, "symmetry": "A2", "area_percent_of_strongest": null, "kinetic_energy_and_motion": "Ge 59%, Se 41%; stretches Ge–Se"}, {"frequency_cm-1": 157, "symmetry": "B1", "area_percent_of_strongest": null, "kinetic_energy_and_motion": "Ge 52%, Se 47%; stretches Ge–Se"}, {"frequency_cm-1": 159, "symmetry": "B2", "area_percent_of_strongest": null, "kinetic_energy_and_motion": "Ge 58%, Se 41%; stretches Ge–Se"}, {"frequency_cm-1": 165, "symmetry": "B2", "area_percent_of_strongest": null, "kinetic_energy_and_motion": "Ge 55%, Se 45%; stretches Ge–Se"}, {"frequency_cm-1": 166, "symmetry": "A1", "area_percent_of_strongest": null, "kinetic_energy_and_motion": "Ge 59%, Se 41%; stretches Ge–Se"}, {"frequency_cm-1": 166, "symmetry": "B1", "area_percent_of_strongest": null, "kinetic_energy_and_motion": "Ge 53%, Se 47%; stretches Ge–Se"}, {"frequency_cm-1": 170, "symmetry": "B2", "area_percent_of_strongest": null, "kinetic_energy_and_motion": "Ge 55%, Se 44%; stretches Ge–Se"}], "optical_modes_by_where_symmetry_allows_them": {"Raman": "10A2", "Raman and infrared": "13A1 + 9B1 + 13B2"}, "mean_electronic_permittivity": 29.97}, "ground_state": {"method": "r²SCAN+rVV10", "program": "dft", "energy_above_hull_meV_per_atom": 69, "magnetic_order": "none"}, "notes_on_the_results": {"notes": ["Its lines under 50 cm⁻¹ aren't counted among the strongest, in the shares or in the efficiencies. They lie close to the laser's own line, and their areas go nearly as the inverse square of an unsure frequency. As calculated, and in percent of the strongest line above 50 cm⁻¹, those areas are 2 at 47, under 1 at 48, 2 at 49 and 4 at 49 cm⁻¹.", "By the unsettled areas, the line of largest area above 50 cm⁻¹, at 105 cm⁻¹ and of symmetry A1, has an efficiency of 619630 × 10⁻⁹ per cm and steradian, and 28% of the area of all the transverse lines above 50 cm⁻¹. Together, they have 2227935 × 10⁻⁹ per cm and steradian.", "A spectrum might not resolve the strongest and the lines at 104.2 and 106.9 cm⁻¹. As one line, they would have an efficiency of 784735 × 10⁻⁹ per cm and steradian, but only vibrations that symmetry makes equal count as one line here.", "No strongest line or area counts as a value, since the structure is unstable as calculated.", "In the vibration at 105 cm⁻¹, with the largest move of an atom taken as 0.1 Å, the first-order changes of length include −0.02 to +0.07 Å for Ge–Se (2.57 to 2.89 Å long, and changing most at 2.60) and −0.17 to +0.16 Å for Ge–Te (2.79 to 3.05 Å long, and changing most at 3.01).", "For the three strongest lines above 50 cm⁻¹ by the unsettled areas, the sites with at least 15% of the kinetic energy are: Ge2 (46%) and Te (37%) in the A1 line at 105 cm⁻¹; Ge3 (35%), Ge1 (24%) and Se2 (17%) in the A1 line at 128 cm⁻¹; Ge3 (38%), Ge1 (25%), Te (16%) and Se1 (16%) in the A1 line at 113 cm⁻¹. An element's sites are numbered in the structure's order.", "With a least direct gap of only 0.77 eV in r²SCAN+rVV10, the Raman strengths are rough, and in our test a gap of 1.2 eV gave ZnO the wrong strongest line. They grow fast as a gap narrows, so any error in the gap shows in them, and a laser of 2.33 eV that is near the real gap, or above it, gives other strengths, by resonance.", "An imaginary frequency means that in r²SCAN+rVV10 the crystal would distort along that vibration. Moving the atoms along the vibration at 59i cm⁻¹ would lower the space group to Pc.", "Polar modes are given at their transverse frequencies, with only the Raman area that is scattered within about 15 cm⁻¹ of those. Their longitudinal and oblique waves scatter at other frequencies, up to 193 cm⁻¹, and are left out of the lines, the total and the shares."]}, "run_times": {"this_property": ["r²SCAN+rVV10 finite-difference Γ-point phonons with their ground state (16 atoms, 100 k-points): 5.5 min on 16 vCPUs (AMD EPYC).", "r²SCAN DFPT permittivity and Born charges with their ground state (16 atoms, 100 k-points, 800-point k-mesh for the density and further k-points of its own for the field's response): 52 s on one H100 GPU.", "r²SCAN DFPT Raman tensors and χ⁽²⁾ with their ground state (16 atoms, 32 k-points, 990-point k-mesh for the density and further k-points of its own for the field's response): 46 min on 32 vCPUs (AMD EPYC).", "Together these used 26 vCPU-hours and 52 s of an H100."]}}